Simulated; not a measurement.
{"formula": "La2Fe2Si2B", "space_group": "C2/m", "property": "electric field gradients and quadrupole couplings", "method": {"name": "r²SCAN", "program": "dft", "known_error": "In our tests on 74 crystals, none a known magnet or with a U, 83 quadrupole couplings lay typically 10% from the measured ones, but small ones can be far off, and in four salts with nearly degenerate d orbitals Fe's Mössbauer splittings were mostly 1.6 to 3 times too large."}, "notes": ["The gradients are for atoms at rest. Vzz is the tensor's principal value of largest size. A coupling is the size of eQVzz/h, for the isotope's tabulated quadrupole moment Q (Stone, IAEA, INDC(NDS)-0833, 2021).", "The gradients are those of the magnetic state, whose order, uneven filling of the orbitals or slight distortion can give a site a gradient or an asymmetry that the structure's symmetry forbids. Where it makes a site's atoms differ, the largest is given. An NQR line leaves out the hyperfine field of that order, which would split it.", "The remaining notes are on the crystal's structure and ground state.", "r²SCAN puts the magnetic metals Cr, Fe and Co too low in energy beside many of their compounds, so one that has been made can seem unstable, most of all where that element is among its competing phases.", "r²SCAN can give a metal moments that are too large, or that the real one lacks, and can choose the wrong order."], "caution": "Some of these results are doubtful; see the notes after them.", "values": {"sites": {"La": {"Vzz_1e21_V_per_m2": 3.08, "asymmetry": 0.19, "isotope": "139La", "quadrupole_coupling_size_MHz": 15.3, "highest_NQR_line_MHz": 3.27}, "Fe": {"Vzz_1e21_V_per_m2": 3.53, "asymmetry": 0.84}, "Si": {"Vzz_1e21_V_per_m2": 4.2, "asymmetry": 0.76}, "B": {"Vzz_1e21_V_per_m2": -1.64, "asymmetry": 0.07, "Vzz_axis": "towards a neighbouring Fe", "isotope": "11B", "quadrupole_coupling_size_MHz": 1.61, "highest_NQR_line_MHz": 0.806}}}, "structure": {"cell": {"a": 11.217, "b": 4.155, "c": 7.269, "beta": 129.72}, "sites": [["La", "4i", 0.4425, 0, 0.6969], ["Fe", "4i", 0.1999, 0, 0.0883], ["Si", "4i", 0.1912, 0, 0.7624], ["B", "2a", 0, 0, 0]], "relaxed_in": "r²SCAN", "starting_structure": "a guess, made by putting other elements into a structure that a learned potential had relaxed, and scaling its cell"}, "ground_state": {"method": "r²SCAN", "program": "dft", "energy_above_hull_meV_per_atom": 101, "magnetic_order": "antiferromagnetic"}, "notes_on_the_results": {"notes": ["By Löwdin's projections, B's p orbital along the axis of Vzz holds 0.93 electrons, and the two across it 0.81 each on average. These counts move charge from anions to cations, so they compare only between sites with like neighbours, and to about 0.03 electron. In our tests an imbalance of under 0.2 electron followed the gradient poorly.", "At La, Fe and Si, a coarser mesh of k-points may change the gradient by up to a quarter, or by 0.04 × 10²¹ V/m² where it is small.", "Where the asymmetry is near 1, Vzz's sign and axis say little."]}, "run_times": {"this_property": ["r²SCAN single point with electric field gradients, 2 runs (7 atoms, spin-polarised): 4.0 min (1,512 k-points) and 4.8 min (3,200 k-points) on 16 vCPUs.", "r²SCAN single point (7 atoms, 672 k-points, spin-polarised): 54 s on 16 vCPUs (AMD EPYC).", "Together these used 2.6 vCPU-hours."]}}